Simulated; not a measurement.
{"material": "amorphous SiO₂/largely crystalline HfO₂ with an oxide layer of 50% Be and 50% Mg, at 10.9×10¹⁴ cations/cm²", "family": "thinner and thicker dipole layers between amorphous silica and largely crystalline hafnia", "design": {"dopant": "Be", "codopant": "Mg", "share": 50, "cations": 12}, "added_cations_1e14_per_cm2": {"Be": 5.44, "Mg": 5.44}, "method": "Learned potentials made this structure. NEP89 quenched the two films, and PET-MAD relaxed them, and then, with every mass set to 25 u, melted the middle of the stack at 5000 K, held it at 3200 K for 4.5 ps, cooled it to 1400 K in 9 ps and then to 100 K, and relaxed it. r²SCAN at 500 eV (PAW, Γ point, dipole correction) then relaxed it for up to 12 steps, towards 0.12 eV/Å. Atoms tagged 0 stayed where the potentials put them, and those tagged 2 moved as one body. The undoped stacks' and crystalline oxides' values were calculated beforehand in the DFT code, with the same PAW files. A threshold shift is the vacuum step of a blank, which is the same stack with a layer of HfO₂, less this stack's. The blank's layer has as many cations as this one. What HSE06 adds to the blank is taken from a blank with eight. No cell was tested for whether bonds still join the silica to the hafnia.", "check_against_measurements": "At this dose the method failed its check. With La, Al and Y, mean shifts from the blank were 0.37 V off, where predicting no shift gives 0.29, though the three came out in the measured order. From the stack with no layer, which wasn't the check's zero, they were 0.20 V off. The measured values were interpolated or scaled from other doses, and the other elements and quantities are unchecked at this one. No measured shift was compared for Be. Measured with Mg alone, in other stacks: −0.2 V (Ritzenthaler et al., ICICDT 2015) and −0.5 V (Sato et al., VLSI Symposium 2008), both at unknown doses.", "limits": "There is no silicon channel, gate metal or fixed charge, and the layer was put at the interface by hand. The potentials have no explicit long-range electrostatics. PET-MAD's energies favour large dipoles more than r²SCAN's do, so it probably exaggerates differences between layers. The slab's free faces can set its gap. The melt's height is fixed by an assumed volume for each oxide, which the added thickness mostly repeats.", "note": "This is one small glass. Its step scatters from glass to glass by 0.6 to 1.2 V, depending on the layer, so only the mean of many is a prediction. A state's shares are as the DFT code divides it among the atoms, and another division would give other shares.", "zero_of_the_shifts": "The blank only adds HfO₂ to HfO₂, which should shift nothing, yet its vacuum step lies 0.41 ± 0.05 V from that of the stack with no layer, for an unknown cause. So the zero of these shifts is unsure by about that much, and those from the blank were mostly more negative than the measured ones. This layer's mean shift is negative from the blank and positive from the stack with no layer, so the calculation doesn't show which way it moves a threshold.", "threshold_shift_of_all_cells_V": {"mean": -0.399, "standard_error": 0.084, "cells": 128, "mean_from_the_stack_with_no_layer": 0.011}, "r2SCAN": {"vacuum_step_hafnia_less_silica_eV": -0.786, "slab_gap_eV": 4.508, "highest_filled_state_shares": {"O": 0.95, "Si": 0.0, "Hf": 0.04, "Be": 0.0, "Mg": 0.0}, "lowest_empty_state_shares": {"O": 0.39, "Si": 0.0, "Hf": 0.61, "Be": 0.0, "Mg": 0.0}, "threshold_shift_V": -0.992, "largest_force_left_eV_per_angstrom": 0.099, "dopants": {"Be": {"effective_coordination_number": 3.31, "oxygen_bond_angstrom": 1.582, "share_of_its_oxygens_on_Si": 0.35, "share_of_its_oxygens_on_Hf": 0.53}, "Mg": {"effective_coordination_number": 4.33, "oxygen_bond_angstrom": 2.021, "share_of_its_oxygens_on_Si": 0.43, "share_of_its_oxygens_on_Hf": 0.57}}, "Si_O_Si_bridges": 41, "oxygens_on_one_Si": 14, "O_O_bonds": 0}, "structure_from_the_learned_potentials": {"cell_angstrom": [10.5, 10.5, 28.0], "elements": "O O O Si O O Si Si O O O O O O Si O O Si Si O O O Si O O Si Si Si Si O O O Si Si O O O O O O O O O Si O Si O O O O O O Si Si Si O Si O Si O Si O O Si O Si Si O O O O O O O Hf O O O Hf O O O Hf O O O O Hf Hf Hf O Hf Hf Hf O Hf Hf O Hf O Hf Hf O O O Hf Hf O O O O O Hf O O O Hf O O O Hf Hf O Hf O Hf Hf O O O O O O O O O Hf O O O O O O O Be Mg Mg O O O O O Be O Mg Mg Be O Be Be O Be O O Mg O O Mg", "tags": "001010111011001110000110000011110101011110001100110011000111111100001100212122211211121222112121112111212212211112122212222121111112221122221212111111111111111111111111", "positions_angstrom": [[1.993, 1.491, 8.611], [4.124, 2.274, 7.214], [4.554, 7.542, 11.887], [9.264, 4.665, 5.69], [9.074, 8.89, 9.835], [5.684, 2.677, 5.183], [4.772, 9.652, 9.196], [4.134, 4.579, 10.543], [7.943, 0.636, 10.072], [8.797, 4.752, 7.245], [6.663, 9.322, 11.773], [0.38, 5.613, 9.224], [2.145, 7.383, 7.674], [10.11, 0.345, 8.367], [7.032, 5.317, 10.551], [1.343, 5.892, 13.415], [3.608, 3.484, 9.466], [0.971, 0.713, 7.604], [4.201, 2.12, 5.608], [4.209, 0.537, 5.246], [8.827, 8.846, 5.7], [7.303, 0.729, 14.959], [8.736, 10.213, 8.978], [0.707, 1.694, 6.321], [6.186, 9.282, 5.679], [2.077, 8.446, 6.442], [9.853, 7.606, 6.01], [4.667, 9.713, 6.067], [7.832, 1.434, 13.561], [2.769, 10.148, 14.584], [5.946, 4.281, 14.692], [6.9, 4.875, 8.973], [0.854, 7.152, 8.639], [7.486, 3.939, 15.092], [7.365, 2.613, 7.314], [5.703, 4.489, 11.056], [4.688, 10.034, 7.656], [3.416, 8.972, 9.888], [8.391, 5.244, 15.238], [0.961, 8.029, 9.962], [8.094, 3.005, 13.893], [10.065, 7.369, 7.636], [2.804, 2.816, 5.036], [7.881, 3.848, 8.231], [5.369, 0.349, 10.117], [6.711, 0.286, 11.069], [1.689, 9.894, 7.046], [1.978, 3.761, 7.312], [7.351, 3.042, 16.496], [6.864, 6.804, 11.099], [3.549, 8.567, 5.766], [7.71, 10.076, 7.703], [4.266, 7.599, 10.222], [9.967, 4.51, 10.039], [2.926, 2.761, 8.181], [8.186, 3.61, 5.017], [1.425, 3.113, 5.927], [5.558, 8.196, 9.381], [10.296, 8.69, 10.96], [9.952, 7.647, 12.121], [6.239, 7.826, 12.178], [0.302, 10.106, 11.478], [6.786, 1.336, 12.304], [3.312, 9.13, 15.67], [9.304, 6.249, 5.273], [7.235, 2.443, 5.691], [7.643, 9.903, 6.092], [7.726, 0.898, 5.401], [9.117, 3.368, 9.233], [0.321, 4.104, 11.33], [0.268, 4.088, 5.356], [0.856, 7.983, 5.458], [8.193, 4.863, 22.931], [1.173, 1.612, 13.085], [1.649, 3.11, 22.555], [4.558, 3.62, 17.363], [8.191, 1.364, 22.926], [0.177, 10.112, 21.169], [9.564, 8.361, 21.456], [3.743, 9.846, 17.061], [1.603, 1.466, 19.239], [0.175, 3.113, 21.167], [2.894, 10.263, 18.882], [9.187, 0.593, 13.325], [9.239, 4.943, 19.34], [2.9, 10.118, 20.971], [3.736, 8.364, 19.292], [1.649, 10.111, 22.557], [1.65, 6.61, 22.55], [6.9, 6.611, 22.558], [9.952, 8.43, 15.54], [2.969, 2.967, 18.732], [4.316, 8.363, 21.453], [10.3, 8.452, 17.51], [2.944, 8.363, 22.923], [7.716, 10.143, 18.815], [7.798, 6.642, 18.945], [6.678, 8.273, 19.055], [6.896, 3.11, 22.555], [9.111, 10.246, 17.346], [8.097, 3.174, 18.693], [1.978, 1.463, 14.931], [0.501, 1.362, 22.983], [4.22, 6.415, 17.368], [2.944, 4.86, 22.921], [9.563, 1.361, 21.455], [0.222, 1.303, 17.753], [5.752, 8.365, 22.983], [5.425, 3.11, 21.165], [4.634, 8.159, 15.384], [6.39, 10.012, 17.233], [1.156, 9.857, 17.941], [6.107, 1.312, 16.522], [2.902, 6.613, 20.967], [0.874, 5.402, 15.85], [5.428, 6.613, 21.168], [4.311, 1.36, 21.455], [0.502, 4.864, 22.981], [4.477, 1.774, 15.377], [8.151, 10.112, 20.972], [6.899, 10.111, 22.555], [9.561, 4.862, 21.456], [8.194, 8.361, 22.929], [4.219, 3.768, 15.412], [0.503, 8.359, 22.982], [2.872, 6.487, 18.886], [0.121, 5.091, 17.616], [4.152, 1.322, 19.265], [1.747, 4.626, 18.676], [9.223, 8.4, 19.279], [6.719, 4.937, 18.553], [8.15, 6.611, 20.973], [0.178, 6.611, 21.161], [5.751, 4.861, 22.98], [6.848, 1.579, 18.521], [4.144, 4.859, 19.402], [4.314, 4.861, 21.451], [5.75, 1.361, 22.982], [2.897, 3.107, 20.968], [2.942, 1.363, 22.931], [0.25, 0.946, 15.716], [8.147, 3.115, 20.971], [1.054, 6.999, 18.226], [5.43, 10.112, 21.162], [0.083, 0.625, 12.55], [1.727, 3.382, 12.446], [3.266, 6.165, 12.932], [2.311, 7.846, 15.838], [3.465, 5.668, 14.861], [6.822, 7.24, 16.353], [6.556, 7.476, 13.669], [9.813, 3.192, 17.53], [1.847, 5.024, 14.698], [3.276, 4.492, 11.887], [9.224, 10.25, 15.224], [0.727, 7.215, 14.78], [8.098, 6.474, 16.085], [8.638, 5.147, 10.916], [6.088, 7.629, 15.077], [3.63, 6.815, 15.906], [3.864, 6.081, 9.868], [5.161, 4.871, 18.176], [2.384, 3.484, 14.418], [9.259, 1.396, 19.317], [10.198, 5.795, 12.322], [9.095, 6.585, 17.335], [2.107, 2.284, 16.941], [5.399, 8.298, 17.51]]}, "structure_after_r2SCAN": {"cell_angstrom": [10.5, 10.5, 28.0], "elements": "O O O Si O O Si Si O O O O O O Si O O Si Si O O O Si O O Si Si Si Si O O O Si Si O O O O O O O O O Si O Si O O O O O O Si Si Si O Si O Si O Si O O Si O Si Si O O O O O O O Hf O O O Hf O O O Hf O O O O Hf Hf Hf O Hf Hf Hf O Hf Hf O Hf O Hf Hf O O O Hf Hf O O O O O Hf O O O Hf O O O Hf Hf O Hf O Hf Hf O O O O O O O O O Hf O O O O O O O Be Mg Mg O O O O O Be O Mg Mg Be O Be Be O Be O O Mg O O Mg", "tags": "001010111011001110000110000011110101011110001100110011000111111100001100212122211211121222112121112111212212211112122212222121111112221122221212111111111111111111111111", "positions_angstrom": [[1.993, 1.491, 8.611], [4.124, 2.274, 7.214], [4.527, 7.595, 11.845], [9.264, 4.665, 5.69], [9.038, 8.893, 9.81], [5.684, 2.677, 5.183], [4.764, 9.663, 9.187], [4.14, 4.606, 10.522], [7.928, 0.663, 10.044], [8.797, 4.752, 7.245], [6.644, 9.385, 11.743], [0.394, 5.611, 9.198], [2.145, 7.383, 7.674], [10.11, 0.345, 8.367], [7.017, 5.359, 10.527], [1.267, 6.04, 13.329], [3.599, 3.491, 9.468], [0.971, 0.713, 7.604], [4.201, 2.12, 5.608], [4.209, 0.537, 5.246], [8.827, 8.846, 5.7], [7.188, 0.906, 14.811], [8.729, 10.23, 8.971], [0.707, 1.694, 6.321], [6.186, 9.282, 5.679], [2.077, 8.446, 6.442], [9.853, 7.606, 6.01], [4.667, 9.713, 6.067], [7.752, 1.604, 13.431], [2.618, 10.308, 14.461], [5.812, 4.454, 14.414], [6.909, 4.908, 8.948], [0.854, 7.152, 8.639], [7.327, 4.122, 14.91], [7.365, 2.613, 7.314], [5.707, 4.498, 11.018], [4.688, 10.034, 7.656], [3.404, 8.965, 9.835], [8.225, 5.431, 15.088], [0.923, 8.037, 9.962], [8.007, 3.178, 13.751], [10.065, 7.369, 7.636], [2.804, 2.816, 5.036], [7.881, 3.848, 8.231], [5.335, 0.382, 10.08], [6.677, 0.342, 11.024], [1.689, 9.894, 7.046], [1.978, 3.761, 7.312], [7.114, 3.249, 16.312], [6.829, 6.826, 11.126], [3.549, 8.567, 5.766], [7.71, 10.076, 7.703], [4.279, 7.615, 10.182], [9.952, 4.545, 10.023], [2.926, 2.761, 8.181], [8.186, 3.61, 5.017], [1.425, 3.113, 5.927], [5.581, 8.227, 9.374], [10.251, 8.728, 10.944], [9.876, 7.708, 12.112], [6.205, 7.895, 12.164], [0.253, 10.153, 11.438], [6.696, 1.464, 12.189], [3.149, 9.304, 15.56], [9.304, 6.249, 5.273], [7.235, 2.443, 5.691], [7.643, 9.903, 6.092], [7.726, 0.898, 5.401], [9.108, 3.38, 9.24], [0.28, 4.161, 11.327], [0.268, 4.088, 5.356], [0.856, 7.983, 5.458], [7.882, 5.091, 22.796], [1.105, 1.716, 12.987], [1.338, 3.338, 22.42], [4.289, 3.908, 17.188], [7.88, 1.592, 22.792], [-0.134, 10.34, 21.035], [9.253, 8.589, 21.322], [3.55, 10.044, 16.948], [1.344, 1.696, 19.118], [-0.136, 3.341, 21.033], [2.652, 10.499, 18.755], [9.101, 0.762, 13.185], [8.966, 5.162, 19.199], [2.589, 10.346, 20.837], [3.465, 8.592, 19.175], [1.339, 10.339, 22.423], [1.339, 6.838, 22.416], [6.589, 6.839, 22.424], [9.801, 8.611, 15.42], [2.73, 3.201, 18.597], [4.005, 8.591, 21.319], [10.078, 8.66, 17.395], [2.633, 8.591, 22.789], [7.498, 10.341, 18.681], [7.53, 6.854, 18.783], [6.421, 8.485, 18.964], [6.586, 3.339, 22.421], [8.9, 10.455, 17.202], [7.834, 3.39, 18.557], [1.835, 1.623, 14.86], [0.19, 1.59, 22.849], [4.039, 6.645, 17.3], [2.633, 5.089, 22.787], [9.252, 1.589, 21.321], [-0.013, 1.515, 17.628], [5.442, 8.593, 22.849], [5.115, 3.338, 21.031], [4.481, 8.341, 15.289], [6.217, 10.162, 17.069], [0.928, 10.063, 17.829], [5.951, 1.457, 16.358], [2.591, 6.841, 20.833], [0.698, 5.572, 15.739], [5.117, 6.841, 21.034], [4.0, 1.589, 21.321], [0.192, 5.092, 22.846], [4.311, 1.938, 15.264], [7.84, 10.34, 20.838], [6.588, 10.34, 22.421], [9.251, 5.09, 21.322], [7.883, 8.589, 22.794], [4.117, 3.944, 15.234], [0.192, 8.587, 22.847], [2.615, 6.71, 18.769], [-0.116, 5.29, 17.486], [3.899, 1.56, 19.134], [1.496, 4.846, 18.551], [8.957, 8.626, 19.136], [6.45, 5.147, 18.415], [7.839, 6.84, 20.838], [-0.133, 6.839, 21.027], [5.441, 5.089, 22.846], [6.61, 1.774, 18.341], [3.88, 5.078, 19.271], [4.004, 5.089, 21.317], [5.439, 1.589, 22.847], [2.586, 3.335, 20.834], [2.632, 1.591, 22.797], [0.082, 1.125, 15.589], [7.837, 3.343, 20.837], [0.811, 7.209, 18.109], [5.119, 10.34, 21.028], [0.021, 0.733, 12.456], [1.709, 3.458, 12.373], [3.183, 6.276, 12.872], [2.16, 8.016, 15.744], [3.34, 5.837, 14.808], [6.624, 7.359, 16.33], [6.48, 7.601, 13.674], [9.559, 3.399, 17.404], [1.709, 5.184, 14.624], [3.27, 4.575, 11.862], [9.08, 10.421, 15.099], [0.584, 7.394, 14.66], [7.915, 6.637, 15.97], [8.624, 5.21, 10.874], [5.93, 7.791, 15.049], [3.467, 6.996, 15.835], [3.896, 6.097, 9.815], [4.882, 5.157, 18.022], [2.244, 3.649, 14.339], [8.988, 1.604, 19.184], [10.093, 5.849, 12.318], [8.894, 6.79, 17.202], [1.891, 2.446, 16.842], [5.162, 8.51, 17.436]]}, "run_times": ["melt and quench of 2 cells with the learned potential PET-MAD, 64 runs (168 atoms): 2,767 to 6,503 s each on 4 vCPUs (AMD EPYC, Intel Xeon).", "r²SCAN relaxation, 128 runs (168 atoms): 121 to 727 s each on 16 vCPUs (AMD EPYC, Intel Xeon).", "HSE06 single point, 4 runs (168 atoms): 395 to 955 s each on 16 vCPUs (AMD EPYC, Intel Xeon)."]}